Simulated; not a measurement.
{"series": "A molecule breaks one of a surface atom's bonds (the etchant: H₂O; the proton's relay: none; the surface: amorphous SiO₂ with 4.1 OH per nm²; the site: 2; the bond: to *O (a back bond); the atom's bonds to the solid: 2)", "what_changes": "the atom's end groups", "about": "These values are gathered from the members' own records, and the series may have further members that aren't given here. A pair of members is compared in the methods that have both. The methods disagree on it if two put it in opposite orders, each by more than any stated margin, and it's otherwise too close to tell if one is within that margin. Signs are counted likewise. A percentage is null where the mean size is within the margin. Agreement between methods doesn't show that they're right.", "quantities": [{"quantity": "the barrier from the lowest earlier minimum on the surface to the saddle, in eV", "methods_and_checks": ["Plane-wave PAW DFT on slabs in the DFT code, with no zero-point terms. A learned potential proposed the structures, r²SCAN+rVV10 converged them, and any other method is a single point on those. Where 17 saddles from the same search were set against experiments, mostly for small molecules on silicon and metals, r²SCAN+rVV10's energy from the gas was off by 0.38 eV on average (70% of their mean size), and too low in 16. Against seven measured activation energies of eliminations from silanes, halodisilanes and germanes in the gas, r²SCAN+rVV10 with zero-point terms was off by 0.18 eV on average (8%), and missed our mark on the changes between like reactions (0.28 eV off, or about 100% of their mean size). On those molecules ωB97M-V (7%) and CCSD(T) (5%) met our marks. The highest step of one atom's removal didn't predict the measured activation energies of eight whole etches of Si and SiO₂, and missed our mark. Three of those, all by halogens or their atoms, had a stage for which no path to a stable product was found, and the other five were off by 0.8 eV on average (about 80%). RPBE has no dispersion term, so can put a state that dispersion binds, as it does a large adsorbed molecule, far too high. The methods' agreement is therefore also counted without it. A value “on a cluster” is a hybrid's on the slab, corrected to the named method on a cluster that is cut from it, and so isn't independent of that hybrid's."], "members": [{"member": "(OH)₂", "note": "Its own record lists a doubt.", "r²SCAN+rVV10": 1.34, "CCSD(T) on a cluster": 1.48, "HSE06-D3(BJ)": 1.4, "rev-vdW-DF2": 1.3, "RPBE": 1.51, "ωB97M-V": 1.38}, {"member": "F(OH)", "note": "Its own record lists a doubt.", "r²SCAN+rVV10": 1.42, "CCSD(T) on a cluster": 1.57, "HSE06-D3(BJ)": 1.48, "rev-vdW-DF2": 1.41, "RPBE": 1.59, "ωB97M-V": 1.5}, {"member": "F₂", "note": "Its own record lists a doubt.", "r²SCAN+rVV10": 1.44, "CCSD(T) on a cluster": 1.61, "HSE06-D3(BJ)": 1.39, "rev-vdW-DF2": 1.35, "RPBE": 1.41, "ωB97M-V": 1.52}], "agreement": {"margin": 0.03, "all methods but CCSD(T) on a cluster and RPBE": {"on_each_member's_sign": {"agree": 3, "disagree": 0}, "on_each_pair's_order": {"agree": 1, "disagree": 0, "too_close_to_tell": 2}}, "all methods": {"on_each_member's_sign": {"agree": 3, "disagree": 0}, "on_each_pair's_order": {"agree": 1, "disagree": 2}}, "HSE06-D3(BJ) against r²SCAN+rVV10": {"on_each_member's_sign": {"agree": 3, "disagree": 0}, "on_each_pair's_order": {"agree": 1, "disagree": 0, "too_close_to_tell": 2}, "mean_difference": 0.0233, "mean_absolute_difference_as_percent_of_the_mean_size": 4.0, "mean_absolute_difference_in_changes_between_members_as_percent_of_their_mean_size": 110.0}, "rev-vdW-DF2 against r²SCAN+rVV10": {"on_each_member's_sign": {"agree": 3, "disagree": 0}, "on_each_pair's_order": {"agree": 2, "disagree": 0, "too_close_to_tell": 1}, "mean_difference": -0.0467, "mean_absolute_difference_as_percent_of_the_mean_size": 3.3, "mean_absolute_difference_in_changes_between_members_as_percent_of_their_mean_size": 80.0}, "ωB97M-V against r²SCAN+rVV10": {"on_each_member's_sign": {"agree": 3, "disagree": 0}, "on_each_pair's_order": {"agree": 2, "disagree": 0, "too_close_to_tell": 1}, "mean_difference": 0.0667, "mean_absolute_difference_as_percent_of_the_mean_size": 4.8, "mean_absolute_difference_in_changes_between_members_as_percent_of_their_mean_size": 40.0}, "CCSD(T) on a cluster against r²SCAN+rVV10": {"on_each_member's_sign": {"agree": 3, "disagree": 0}, "on_each_pair's_order": {"agree": 2, "disagree": 0, "too_close_to_tell": 1}, "mean_difference": 0.153, "mean_absolute_difference_as_percent_of_the_mean_size": 11.0, "mean_absolute_difference_in_changes_between_members_as_percent_of_their_mean_size": 30.0}, "RPBE against r²SCAN+rVV10": {"on_each_member's_sign": {"agree": 3, "disagree": 0}, "on_each_pair's_order": {"agree": 1, "disagree": 1, "too_close_to_tell": 1}, "mean_difference": 0.103, "mean_absolute_difference_as_percent_of_the_mean_size": 8.8, "mean_absolute_difference_in_changes_between_members_as_percent_of_their_mean_size": 200.0}}}, {"quantity": "the largest rise on the whole way from the reactants to the products, any desorption included, in eV", "methods_and_checks": ["Plane-wave PAW DFT on slabs in the DFT code, with no zero-point terms. A learned potential proposed the structures, r²SCAN+rVV10 converged them, and any other method is a single point on those. Where 17 saddles from the same search were set against experiments, mostly for small molecules on silicon and metals, r²SCAN+rVV10's energy from the gas was off by 0.38 eV on average (70% of their mean size), and too low in 16. Against seven measured activation energies of eliminations from silanes, halodisilanes and germanes in the gas, r²SCAN+rVV10 with zero-point terms was off by 0.18 eV on average (8%), and missed our mark on the changes between like reactions (0.28 eV off, or about 100% of their mean size). On those molecules ωB97M-V (7%) and CCSD(T) (5%) met our marks. The highest step of one atom's removal didn't predict the measured activation energies of eight whole etches of Si and SiO₂, and missed our mark. Three of those, all by halogens or their atoms, had a stage for which no path to a stable product was found, and the other five were off by 0.8 eV on average (about 80%). RPBE has no dispersion term, so can put a state that dispersion binds, as it does a large adsorbed molecule, far too high. The methods' agreement is therefore also counted without it. A value “on a cluster” is a hybrid's on the slab, corrected to the named method on a cluster that is cut from it, and so isn't independent of that hybrid's."], "members": [{"member": "(OH)₂", "note": "Its own record lists a doubt.", "r²SCAN+rVV10": 1.34, "CCSD(T) on a cluster": 1.48, "HSE06-D3(BJ)": 1.4, "rev-vdW-DF2": 1.3, "RPBE": 1.51, "ωB97M-V": 1.38}, {"member": "F(OH)", "note": "Its own record lists a doubt.", "r²SCAN+rVV10": 1.42, "CCSD(T) on a cluster": 1.57, "HSE06-D3(BJ)": 1.48, "rev-vdW-DF2": 1.41, "RPBE": 1.59, "ωB97M-V": 1.5}, {"member": "F₂", "note": "Its own record lists a doubt.", "r²SCAN+rVV10": 1.44, "CCSD(T) on a cluster": 1.61, "HSE06-D3(BJ)": 1.39, "rev-vdW-DF2": 1.35, "RPBE": 1.41, "ωB97M-V": 1.52}], "agreement": {"margin": 0.03, "all methods but CCSD(T) on a cluster and RPBE": {"on_each_member's_sign": {"agree": 3, "disagree": 0}, "on_each_pair's_order": {"agree": 1, "disagree": 0, "too_close_to_tell": 2}}, "all methods": {"on_each_member's_sign": {"agree": 3, "disagree": 0}, "on_each_pair's_order": {"agree": 1, "disagree": 2}}, "HSE06-D3(BJ) against r²SCAN+rVV10": {"on_each_member's_sign": {"agree": 3, "disagree": 0}, "on_each_pair's_order": {"agree": 1, "disagree": 0, "too_close_to_tell": 2}, "mean_difference": 0.0233, "mean_absolute_difference_as_percent_of_the_mean_size": 4.0, "mean_absolute_difference_in_changes_between_members_as_percent_of_their_mean_size": 110.0}, "rev-vdW-DF2 against r²SCAN+rVV10": {"on_each_member's_sign": {"agree": 3, "disagree": 0}, "on_each_pair's_order": {"agree": 2, "disagree": 0, "too_close_to_tell": 1}, "mean_difference": -0.0467, "mean_absolute_difference_as_percent_of_the_mean_size": 3.3, "mean_absolute_difference_in_changes_between_members_as_percent_of_their_mean_size": 80.0}, "ωB97M-V against r²SCAN+rVV10": {"on_each_member's_sign": {"agree": 3, "disagree": 0}, "on_each_pair's_order": {"agree": 2, "disagree": 0, "too_close_to_tell": 1}, "mean_difference": 0.0667, "mean_absolute_difference_as_percent_of_the_mean_size": 4.8, "mean_absolute_difference_in_changes_between_members_as_percent_of_their_mean_size": 40.0}, "CCSD(T) on a cluster against r²SCAN+rVV10": {"on_each_member's_sign": {"agree": 3, "disagree": 0}, "on_each_pair's_order": {"agree": 2, "disagree": 0, "too_close_to_tell": 1}, "mean_difference": 0.153, "mean_absolute_difference_as_percent_of_the_mean_size": 11.0, "mean_absolute_difference_in_changes_between_members_as_percent_of_their_mean_size": 30.0}, "RPBE against r²SCAN+rVV10": {"on_each_member's_sign": {"agree": 3, "disagree": 0}, "on_each_pair's_order": {"agree": 1, "disagree": 1, "too_close_to_tell": 1}, "mean_difference": 0.103, "mean_absolute_difference_as_percent_of_the_mean_size": 8.8, "mean_absolute_difference_in_changes_between_members_as_percent_of_their_mean_size": 200.0}}}, {"quantity": "the saddle's energy from the gas, in eV", "methods_and_checks": ["Plane-wave PAW DFT on slabs in the DFT code, with no zero-point terms. A learned potential proposed the structures, r²SCAN+rVV10 converged them, and any other method is a single point on those. Where 17 saddles from the same search were set against experiments, mostly for small molecules on silicon and metals, r²SCAN+rVV10's energy from the gas was off by 0.38 eV on average (70% of their mean size), and too low in 16. Against seven measured activation energies of eliminations from silanes, halodisilanes and germanes in the gas, r²SCAN+rVV10 with zero-point terms was off by 0.18 eV on average (8%), and missed our mark on the changes between like reactions (0.28 eV off, or about 100% of their mean size). On those molecules ωB97M-V (7%) and CCSD(T) (5%) met our marks. The highest step of one atom's removal didn't predict the measured activation energies of eight whole etches of Si and SiO₂, and missed our mark. Three of those, all by halogens or their atoms, had a stage for which no path to a stable product was found, and the other five were off by 0.8 eV on average (about 80%). RPBE has no dispersion term, so can put a state that dispersion binds, as it does a large adsorbed molecule, far too high. The methods' agreement is therefore also counted without it. A value “on a cluster” is a hybrid's on the slab, corrected to the named method on a cluster that is cut from it, and so isn't independent of that hybrid's."], "members": [{"member": "(OH)₂", "note": "Its own record lists a doubt.", "r²SCAN+rVV10": 0.65, "CCSD(T) on a cluster": 0.85, "HSE06-D3(BJ)": 0.75, "rev-vdW-DF2": 0.65, "RPBE": 1.16, "ωB97M-V": 0.76}, {"member": "F(OH)", "note": "Its own record lists a doubt.", "r²SCAN+rVV10": 0.6, "CCSD(T) on a cluster": 0.83, "HSE06-D3(BJ)": 0.76, "rev-vdW-DF2": 0.69, "RPBE": 1.3, "ωB97M-V": 0.73}, {"member": "F₂", "note": "Its own record lists a doubt.", "r²SCAN+rVV10": 0.61, "CCSD(T) on a cluster": 0.86, "HSE06-D3(BJ)": 0.62, "rev-vdW-DF2": 0.58, "RPBE": 0.99, "ωB97M-V": 0.75}], "agreement": {"margin": 0.03, "all methods but CCSD(T) on a cluster and RPBE": {"on_each_member's_sign": {"agree": 3, "disagree": 0}, "on_each_pair's_order": {"agree": 0, "disagree": 1, "too_close_to_tell": 2}}, "all methods": {"on_each_member's_sign": {"agree": 3, "disagree": 0}, "on_each_pair's_order": {"agree": 0, "disagree": 1, "too_close_to_tell": 2}}, "HSE06-D3(BJ) against r²SCAN+rVV10": {"on_each_member's_sign": {"agree": 3, "disagree": 0}, "on_each_pair's_order": {"agree": 1, "disagree": 0, "too_close_to_tell": 2}, "mean_difference": 0.09, "mean_absolute_difference_as_percent_of_the_mean_size": 14.5, "mean_absolute_difference_in_changes_between_members_as_percent_of_their_mean_size": 300.0}, "rev-vdW-DF2 against r²SCAN+rVV10": {"on_each_member's_sign": {"agree": 3, "disagree": 0}, "on_each_pair's_order": {"agree": 1, "disagree": 1, "too_close_to_tell": 1}, "mean_difference": 0.02, "mean_absolute_difference_as_percent_of_the_mean_size": 6.5, "mean_absolute_difference_in_changes_between_members_as_percent_of_their_mean_size": 240.0}, "ωB97M-V against r²SCAN+rVV10": {"on_each_member's_sign": {"agree": 3, "disagree": 0}, "on_each_pair's_order": {"agree": 0, "disagree": 0, "too_close_to_tell": 3}, "mean_difference": 0.127, "mean_absolute_difference_as_percent_of_the_mean_size": 20.4, "mean_absolute_difference_in_changes_between_members_as_percent_of_their_mean_size": 60.0}, "CCSD(T) on a cluster against r²SCAN+rVV10": {"on_each_member's_sign": {"agree": 3, "disagree": 0}, "on_each_pair's_order": {"agree": 0, "disagree": 0, "too_close_to_tell": 3}, "mean_difference": 0.227, "mean_absolute_difference_as_percent_of_the_mean_size": 36.6, "mean_absolute_difference_in_changes_between_members_as_percent_of_their_mean_size": 100.0}, "RPBE against r²SCAN+rVV10": {"on_each_member's_sign": {"agree": 3, "disagree": 0}, "on_each_pair's_order": {"agree": 1, "disagree": 1, "too_close_to_tell": 1}, "mean_difference": 0.53, "mean_absolute_difference_as_percent_of_the_mean_size": 85.5, "mean_absolute_difference_in_changes_between_members_as_percent_of_their_mean_size": 640.0}}}, {"quantity": "the adsorption energy, in eV", "methods_and_checks": ["Plane-wave PAW DFT on slabs in the DFT code, with no zero-point terms. A learned potential proposed the structures, r²SCAN+rVV10 converged them, and any other method is a single point on those. Where 17 saddles from the same search were set against experiments, mostly for small molecules on silicon and metals, r²SCAN+rVV10's energy from the gas was off by 0.38 eV on average (70% of their mean size), and too low in 16. Against seven measured activation energies of eliminations from silanes, halodisilanes and germanes in the gas, r²SCAN+rVV10 with zero-point terms was off by 0.18 eV on average (8%), and missed our mark on the changes between like reactions (0.28 eV off, or about 100% of their mean size). On those molecules ωB97M-V (7%) and CCSD(T) (5%) met our marks. The highest step of one atom's removal didn't predict the measured activation energies of eight whole etches of Si and SiO₂, and missed our mark. Three of those, all by halogens or their atoms, had a stage for which no path to a stable product was found, and the other five were off by 0.8 eV on average (about 80%). RPBE has no dispersion term, so can put a state that dispersion binds, as it does a large adsorbed molecule, far too high. The methods' agreement is therefore also counted without it. A value “on a cluster” is a hybrid's on the slab, corrected to the named method on a cluster that is cut from it, and so isn't independent of that hybrid's."], "members": [{"member": "(OH)₂", "note": "Its own record lists a doubt.", "r²SCAN+rVV10": -0.7, "CCSD(T) on a cluster": -0.62, "HSE06-D3(BJ)": -0.65, "rev-vdW-DF2": -0.64, "RPBE": -0.35, "ωB97M-V": -0.63}, {"member": "F(OH)", "note": "Its own record lists a doubt.", "CCSD(T) on a cluster": -0.75, "HSE06-D3(BJ)": -0.72, "rev-vdW-DF2": -0.73, "RPBE": -0.29, "ωB97M-V": -0.77}, {"member": "F₂", "note": "Its own record lists a doubt.", "r²SCAN+rVV10": -0.83, "CCSD(T) on a cluster": -0.76, "HSE06-D3(BJ)": -0.77, "rev-vdW-DF2": -0.76, "RPBE": -0.42, "ωB97M-V": -0.76}]}, {"quantity": "the reaction energy, in eV", "methods_and_checks": ["Plane-wave PAW DFT on slabs in the DFT code, with no zero-point terms. A learned potential proposed the structures, r²SCAN+rVV10 converged them, and any other method is a single point on those. Where 17 saddles from the same search were set against experiments, mostly for small molecules on silicon and metals, r²SCAN+rVV10's energy from the gas was off by 0.38 eV on average (70% of their mean size), and too low in 16. Against seven measured activation energies of eliminations from silanes, halodisilanes and germanes in the gas, r²SCAN+rVV10 with zero-point terms was off by 0.18 eV on average (8%), and missed our mark on the changes between like reactions (0.28 eV off, or about 100% of their mean size). On those molecules ωB97M-V (7%) and CCSD(T) (5%) met our marks. The highest step of one atom's removal didn't predict the measured activation energies of eight whole etches of Si and SiO₂, and missed our mark. Three of those, all by halogens or their atoms, had a stage for which no path to a stable product was found, and the other five were off by 0.8 eV on average (about 80%). RPBE has no dispersion term, so can put a state that dispersion binds, as it does a large adsorbed molecule, far too high. The methods' agreement is therefore also counted without it. A value “on a cluster” is a hybrid's on the slab, corrected to the named method on a cluster that is cut from it, and so isn't independent of that hybrid's."], "members": [{"member": "(OH)₂", "note": "Its own record lists a doubt. It's to the lowest product found, which is at another bond or site than the path. The path's own is -0.35 eV in r²SCAN+rVV10.", "r²SCAN+rVV10": -0.47, "CCSD(T) on a cluster": -0.42, "HSE06-D3(BJ)": -0.42, "rev-vdW-DF2": -0.49, "RPBE": -0.4, "ωB97M-V": -0.44}, {"member": "F(OH)", "note": "Its own record lists a doubt. It's to the lowest product found, which is at another bond or site than the path. The path's own is -0.16 eV in r²SCAN+rVV10.", "r²SCAN+rVV10": -0.52, "CCSD(T) on a cluster": -0.45, "HSE06-D3(BJ)": -0.47, "rev-vdW-DF2": -0.54, "RPBE": -0.37, "ωB97M-V": -0.47}, {"member": "F₂", "note": "Its own record lists a doubt. It's to the lowest product found, which is at another bond or site than the path. The path's own is -0.24 eV in r²SCAN+rVV10.", "r²SCAN+rVV10": -0.4, "CCSD(T) on a cluster": -0.31, "HSE06-D3(BJ)": -0.42, "rev-vdW-DF2": -0.44, "RPBE": -0.35, "ωB97M-V": -0.36}], "agreement": {"margin": 0.03, "all methods but CCSD(T) on a cluster and RPBE": {"on_each_member's_sign": {"agree": 3, "disagree": 0}, "on_each_pair's_order": {"agree": 1, "disagree": 0, "too_close_to_tell": 2}}, "all methods": {"on_each_member's_sign": {"agree": 3, "disagree": 0}, "on_each_pair's_order": {"agree": 0, "disagree": 0, "too_close_to_tell": 3}}, "HSE06-D3(BJ) against r²SCAN+rVV10": {"on_each_member's_sign": {"agree": 3, "disagree": 0}, "on_each_pair's_order": {"agree": 2, "disagree": 0, "too_close_to_tell": 1}, "mean_difference": 0.0267, "mean_absolute_difference_as_percent_of_the_mean_size": 8.6, "mean_absolute_difference_in_changes_between_members_as_percent_of_their_mean_size": 58.3}, "rev-vdW-DF2 against r²SCAN+rVV10": {"on_each_member's_sign": {"agree": 3, "disagree": 0}, "on_each_pair's_order": {"agree": 3, "disagree": 0}, "mean_difference": -0.0267, "mean_absolute_difference_as_percent_of_the_mean_size": 5.8, "mean_absolute_difference_in_changes_between_members_as_percent_of_their_mean_size": 16.7}, "ωB97M-V against r²SCAN+rVV10": {"on_each_member's_sign": {"agree": 3, "disagree": 0}, "on_each_pair's_order": {"agree": 2, "disagree": 0, "too_close_to_tell": 1}, "mean_difference": 0.04, "mean_absolute_difference_as_percent_of_the_mean_size": 8.6, "mean_absolute_difference_in_changes_between_members_as_percent_of_their_mean_size": 16.7}, "CCSD(T) on a cluster against r²SCAN+rVV10": {"on_each_member's_sign": {"agree": 3, "disagree": 0}, "on_each_pair's_order": {"agree": 2, "disagree": 0, "too_close_to_tell": 1}, "mean_difference": 0.07, "mean_absolute_difference_as_percent_of_the_mean_size": 15.1, "mean_absolute_difference_in_changes_between_members_as_percent_of_their_mean_size": 33.3}, "RPBE against r²SCAN+rVV10": {"on_each_member's_sign": {"agree": 3, "disagree": 0}, "on_each_pair's_order": {"agree": 1, "disagree": 0, "too_close_to_tell": 2}, "mean_difference": 0.09, "mean_absolute_difference_as_percent_of_the_mean_size": 19.4, "mean_absolute_difference_in_changes_between_members_as_percent_of_their_mean_size": 83.3}}}]}